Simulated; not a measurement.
{"formula": "FeAsO4", "space_group": "P3_121", "property": "effective masses", "method": {"name": "r²SCAN+U without spin–orbit coupling or phonons, as the bare bands' conductivity masses, averaged over each edge's carriers at 300 K", "program": "The DFT code and BoltzTraP2 26.3.1"}, "notes": ["A carrier's mass is the harmonic mean over directions.", "The distance to the next band is the least at one k-point, among the states within 0.1 eV of the edge.", "The moments are held in their order, which a real crystal may have lost at 300 K. Another order, even of nearly the same energy, can halve or double a heavy mass.", "Values are capped at 50 mₑ. A heavier mass is only rough, and the interpolation's noise can make it far too light.", "These masses can depend strongly on the U, and with the same U two codes differed by a quarter in one of our tests. Real carriers in such a crystal may hop as small polarons, which are left out.", "The remaining notes are on the crystal's structure and ground state.", "In our tests on oxides, the gap in r²SCAN with a U missed measured ones by 0.5 eV on average, and was about as often too wide as too narrow.", "r²SCAN+U can choose the wrong magnetic order, or give one to a crystal that really has none."], "caution": "Some of these results are doubtful; see the notes after them.", "values": {"electron_mass_mₑ": 28, "electron_masses_by_direction_mₑ": {"in the ab plane": 19, "along c": "over 50"}, "electron_density_of_states_mass_mₑ": 22, "effective_density_of_conduction_states_at_300_K_per_cm3": 2.6e+21, "distance_to_the_next_conduction_band_of_its_spin_eV": 0.0, "hole_mass_mₑ": 6.4, "hole_masses_by_direction_mₑ": {"in the ab plane": 4.3, "along c": "over 50"}, "hole_density_of_states_mass_mₑ": 7.5, "effective_density_of_valence_states_at_300_K_per_cm3": 5.2e+20, "distance_to_the_next_valence_band_of_its_spin_eV": 0.01}, "structure": {"cell": {"a": 5.134, "c": 11.617}, "sites": [["Fe", "3a", 0.4507, 0, "1/3"], ["As", "3b", 0.4467, 0, "5/6"], ["O", "6c", 0.0874, 0.6801, 0.2803], ["O", "6c", 0.1102, 0.7113, 0.7939]], "relaxed_in": "r²SCAN+U (U = 2.5 eV on Fe)", "starting_structure": "a guess, made by putting other elements into another crystal's structure, and relaxing or resizing it with learned potentials"}, "ground_state": {"method": "r²SCAN+U", "program": "dft", "energy_above_hull_meV_per_atom": 27, "magnetic_order": "antiferromagnetic"}, "notes_on_the_results": {"notes": ["Electrons: 18.9 mₑ in the ab plane and over 2500 along c, with a harmonic mean of 28.2. Their density-of-states mass, with all bands and valleys, is 22.3 mₑ. At the edge's own wavevector, the next band of its spin lies 0.03 eV higher. Among the states within 0.1 eV of the edge, that vertical distance falls to zero.", "Holes: 4.28 mₑ in the ab plane and over 970 along c, with a harmonic mean of 6.41. Their density-of-states mass, with all bands and valleys, is 7.52 mₑ. At the edge's own wavevector, the next band of its spin lies 0.22 eV lower. Among the states within 0.1 eV of the edge, that vertical distance falls to about 0.01 eV.", "The magnetic cell is twice as large as the crystal's primitive cell. That folds the bands, so the next band can be the same one, brought from another wavevector.", "The remaining notes are on the crystal's structure and ground state.", "The crystal lies 27 meV per atom above another structure of this formula, one from our own calculations in space group Pbcn.", "Another structure of this formula, a measured one (COD 1544550) in space group P2_1/c, lies 24 meV per atom below the crystal."], "on_the_method": {"known_error": "We have no test on magnets or on bands as narrow as its electrons' and holes', whose masses depend strongly on the functional and the U, and whose real carriers often hop as small polarons."}}, "run_times": {"this_property": ["r²SCAN+U single point with band energies, 6 runs (36 atoms, 128 k-points, spin-polarised): from 37 s (bands at 19 k-points) to 3.6 min (bands at 160 k-points) on 16 vCPUs (AMD EPYC), summing to 16 min.", "BoltzTraP2, band interpolation and Boltzmann transport (36 atoms, 38 bands, 74 irreducible k-points): 8 s on 4 vCPUs (AMD EPYC).", "Together these used 4.3 vCPU-hours."]}}